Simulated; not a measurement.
{"formula": "Li3Sr2TaN4", "space_group": "Pnnm", "property": "band gap", "method": {"name": "HSE06, without phonons or spin–orbit coupling, but for the values that name the coupling", "program": "dft", "known_error": "In our tests on 150 semiconductors to which it gave 1 to 4 eV, HSE06 missed the measured gap by 0.3 eV on average, and was up to about 1 eV too narrow in ionic ones."}, "notes": ["HSE06's band edges were sought on its k-mesh, at points where the ground state's bands lie at or near their edges, and where its own levels pointed to a narrower gap. So a place that symmetry doesn't fix is usually taken from those bands, and is only rough.", "The change that spin–orbit coupling makes to the gap is from HSE06 made self-consistent with it.", "Coordinates of k are in the reciprocal axes of the conventional cell."], "structure": {"cell": {"a": 8.683, "b": 8.973, "c": 6.977}, "sites": [["Li", "4g", 0.2043, 0.422, 0], ["Li", "8h", 0.0205, 0.3661, 0.2388], ["Sr", "4e", 0, 0, 0.2607], ["Sr", "4g", 0.2403, 0.7525, 0], ["Ta", "4g", 0.2864, 0.1373, 0], ["N", "4g", 0.0754, 0.2217, 0], ["N", "4g", 0.4534, 0.2827, 0], ["N", "8h", 0.1975, 0.5193, 0.2653]], "relaxed_in": "r²SCAN", "starting_structure": "a calculated one from the Materials Project"}, "values": {"band_gap_eV": 3.16, "gap_type": "direct", "valence_top_at": "near k = (0.35, 0, 0)", "conduction_bottom_at": "near k = (0.35, 0, 0)", "least_direct_gap_eV": 3.16, "band_gap_with_spin_orbit_eV": 3.16, "least_direct_gap_with_spin_orbit_eV": 3.16}, "ground_state": {"method": "r²SCAN", "program": "dft", "energy_above_hull_meV_per_atom": 0, "band_gap_eV": 2.55, "band_gap_with_spin_orbit_eV": 2.55, "magnetic_order": "none"}, "run_times": {"this_property": ["HSE06 single point with band energies (40 atoms, 16 k-points, bands at 1 k-point): 40 s on 32 vCPUs (AMD EPYC).", "HSE06 single point with band energies (40 atoms, 8 k-points, bands at 1 k-point): 29 s on 16 vCPUs (AMD EPYC).", "HSE06+SOC single point with band energies (40 atoms, 8 k-points, bands at 1 k-point): 2.3 min on 32 vCPUs (AMD EPYC).", "Together these used 1.7 vCPU-hours."]}}